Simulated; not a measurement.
{"formula": "Ra3Hf2O7", "space_group": "I4/mmm", "property": "refractive index and optical absorption", "method": {"name": "r²SCAN by independent particles, moved to HSE06's gap, without excitons, local fields, phonons or spin–orbit coupling", "program": "dft", "known_error": "In our tests on 54 crystals with direct gaps over 1.2 eV, it missed the refractive index measured below the gap by 3% on average, while Abbe numbers were about a quarter too high, and absorption near the edge was often only half the measured."}, "notes": ["Coordinates of k are in the reciprocal axes of the conventional cell.", "The remaining notes are on the crystal's structure and ground state.", "Nearly all the compounds of Ra from which the hull is built are copies of like elements' compounds, so a missing competing phase is likelier than usual.", "The gap in r²SCAN is typically 20 to 30% too narrow, by our tests."], "caution": "Some of these results are doubtful; see the notes after them.", "structure": {"cell": {"a": 4.215, "c": 22.389}, "sites": [["Ra", "2a", 0, 0, 0], ["Ra", "4e", 0, 0, 0.1856], ["Hf", "4e", 0, 0, 0.4046], ["O", "2b", 0, 0, 0.5], ["O", "4e", 0, 0, 0.312], ["O", "8g", 0, 0.5, 0.095]], "relaxed_in": "r²SCAN", "starting_structure": "a guess, made by putting other elements into another crystal's structure, with its cell estimated from like compounds, by learned potentials and a fit to DFT's volumes"}, "values": {"refractive_index_at_long_wavelengths": 2.0, "electronic_permittivity": 4.0, "refractive_index_at_589_nm": 2.03, "refractive_index_at_589_nm_by_polarisation": {"across c": 2.03, "along c": 2.05}, "birefringence_at_long_wavelengths": 0.018, "birefringence_at_589_nm": 0.019, "abbe_number": 42, "onset_of_direct_absorption_at_1_per_μm_eV": 5.3, "onset_above_band_gap_eV": 0.15, "onset_of_direct_absorption_at_10_per_μm_eV": 6.0, "direct_absorption_at_589_nm_per_μm": 0, "efficiency_of_an_ideal_solar_cell_0.5_μm_thick_by_direct_absorption_percent": 0.0}, "ground_state": {"method": "r²SCAN", "program": "dft", "energy_above_hull_meV_per_atom": 0, "magnetic_order": "none"}, "notes_on_the_results": {"notes": ["Every transition is moved up by 1.01 eV, which makes the least direct gap 5.24 eV, as in HSE06. The band gap in HSE06 is 5.15 eV, and without phonons nothing is absorbed between the two.", "The transition across r²SCAN's least direct gap, at the zone-boundary point k = (0, 0, 1), is weak: its Kane energy 2|p|²/m is 0.28 eV, as a mean over polarisations (0.42 across c and 0.00 along c). That is summed over the 2 transitions within about 0.03 eV of the lowest. The first transition at that point whose mean Kane energy is 1 eV or more lies 0.47 eV higher.", "Some polarisation reaches 1 per μm at 5.28 eV, and at 5.44 eV all of them do, a spread of 0.17 eV. By axis, it is first reached at 5.28 eV across c and 5.44 eV along c.", "Up to 12 eV, the mean ε₂, smoothed by 0.1 eV, has a peak of 5.0 at 8.4 eV.", "Spin–orbit coupling, which is left out, narrows the least direct gap by 0.19 eV, and may move the onsets by as much.", "The onsets share the error of HSE06's gap. In our tests on crystals other than halides to which it gave 4 to 6 eV, HSE06 missed 14 measured band gaps by 0.4 eV on average, nearly always too narrow, and 28 edges of absorption by as much, either way."]}, "run_times": {"this_property": ["HSE06 single point with band energies (12 atoms, 25 k-points, bands at 5 k-points): 13 s on 16 vCPUs (AMD EPYC).", "r²SCAN single point with independent-particle optics, 2 runs (12 atoms, 100 k-points): 12 s (1 k-point for the optics, 48 empty bands) and 3.0 min (66 empty bands, k·p interpolation between the k-points) on 4 vCPUs (AMD EPYC).", "Together these used 16 vCPU-minutes."]}}